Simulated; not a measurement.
{"material": "amorphous Si₉₅N₅ at 2.368 g/cm³", "nominal_atomic_percent": {"N": 5.0, "Si": 95.0}, "how_its_cells_were_made": "Learned potentials (NEPs) cooled 6 melts of about 99 atoms (starting temperature 1900 to 2200 K) at 3.3 to 57 K/ps, at the stated density. Of several coolings of each, the amorphous one of lowest energy was annealed by the learned potential PET-MAD. The amorphous ones were 6 from NEP89. VASP, in r²SCAN+rVV10 without spin, then relaxed each glass's atoms at 0 K. Springs hindered gas molecules from forming while it was hot. The density is an input. So fast a quench leaves far more dangling bonds than a real film has, and the composition may really crystallise or unmix.", "cell": "Number 5 of 6. One cell's values scatter about the glass's.", "atoms_in_the_cell": {"N": 4, "Si": 94}, "structure": {"method": "A learned potential's quench, last relaxed in r²SCAN+rVV10 by our DFT code.", "cubic_cell_side_angstrom": 12.365, "positions_angstrom": {"N": [[6.75, 11.1, 6.31], [6.91, 2.36, 0.86], [7.05, 1.6, 6.43], [6.61, 1.86, 3.66]], "Si": [[1.74, 6.39, 8.16], [2.3, 3.68, 5.95], [4.11, 0.51, 7.65], [4.99, 5.43, 5.08], [9.9, 1.2, 4.49], [7.99, 2.33, 7.75], [1.22, 10.36, 8.79], [12.3, 6.44, 11.87], [6.95, 6.74, 2.55], [2.2, 8.38, 9.51], [9.48, 1.78, 11.16], [0.7, 12.05, 5.75], [2.31, 11.41, 0.08], [8.05, 11.39, 0.62], [4.16, 9.75, 12.3], [2.04, 11.98, 10.21], [3.0, 1.18, 0.75], [9.74, 11.22, 4.36], [1.58, 6.71, 4.25], [4.24, 9.58, 9.93], [3.58, 9.28, 6.41], [11.81, 5.65, 1.7], [4.18, 6.24, 8.3], [7.81, 8.59, 1.57], [0.75, 3.88, 2.42], [9.94, 4.24, 1.54], [11.37, 9.68, 1.21], [4.69, 4.48, 2.89], [5.8, 10.82, 3.36], [8.17, 4.79, 2.97], [6.87, 11.69, 9.7], [8.55, 7.97, 11.83], [8.32, 1.31, 0.76], [1.08, 0.67, 3.68], [9.59, 4.17, 11.55], [9.36, 10.27, 2.19], [4.48, 12.04, 9.78], [1.05, 2.47, 0.57], [7.64, 10.67, 7.77], [11.13, 0.02, 10.74], [11.33, 10.11, 8.18], [6.13, 10.22, 1.17], [10.07, 1.95, 2.2], [8.2, 10.2, 10.96], [3.43, 7.75, 0.9], [12.26, 1.42, 7.25], [3.64, 2.81, 7.69], [8.59, 4.31, 5.28], [6.21, 2.76, 11.64], [0.39, 1.15, 9.54], [3.79, 5.44, 10.45], [11.79, 10.22, 5.02], [7.47, 8.32, 7.78], [4.45, 9.12, 4.26], [0.03, 3.49, 6.16], [10.89, 8.34, 11.75], [1.58, 7.97, 6.29], [2.86, 5.87, 5.97], [3.26, 1.33, 3.09], [7.79, 2.12, 4.93], [11.77, 7.13, 3.5], [5.34, 0.65, 4.0], [7.58, 10.44, 4.89], [2.52, 11.27, 6.98], [2.18, 6.97, 11.43], [7.93, 5.86, 10.93], [7.54, 1.59, 9.95], [12.13, 0.86, 1.69], [0.35, 9.25, 3.05], [4.21, 1.66, 11.18], [10.89, 6.14, 8.42], [12.06, 2.53, 4.1], [0.72, 3.14, 10.67], [2.57, 8.38, 2.98], [5.92, 0.28, 6.25], [2.73, 3.53, 3.61], [10.6, 4.99, 6.39], [6.07, 7.4, 4.56], [8.48, 6.37, 8.71], [11.49, 4.85, 10.37], [10.41, 10.17, 10.26], [7.61, 4.63, 7.39], [5.8, 5.1, 11.6], [8.04, 8.18, 5.51], [6.56, 3.09, 2.43], [10.26, 7.11, 5.3], [5.3, 4.47, 7.21], [5.12, 8.38, 8.08], [9.98, 1.28, 7.01], [2.97, 3.3, 9.94], [5.12, 6.11, 1.27], [9.73, 11.41, 7.2], [11.66, 8.44, 6.64], [12.32, 11.49, 0.25]]}}, "density": {"method": "It's an input.", "g_per_cm3": 2.37}, "pressure": {"method": "The static pressure at that density, in r²SCAN+rVV10 by our DFT code.", "known_error": "It was within 1.5 GPa of VASP's in 19 films. It depends on the quench, and isn't a prediction of a deposited film's stress.", "gpa": 1.0}, "thermal_conductivity": {"method": "Calculated by the harmonic theory of Allen and Feldman, in r²SCAN+rVV10 without spin, by our plane-wave PAW DFT code. That relaxed the cell's atoms again at its volume, to 0.003 eV/Å, and found its force constants by perturbation theory, at 500 eV and the k-point (¼, ¼, ¼). They were interpolated to 4×4×4 wavevectors. The long-ranged forces of the Born charges are left out in this cell, where the filled and empty levels at that k-point, which may be a defect's, lie within 0.5 eV, and the levels there are smeared by 0.05 eV. A mode's diffusivity sums its couplings to the others by the heat flux, and we gave that sum's delta function a Gaussian's standard deviation of 1.2 meV, which is four spacings of the lower half of the modes. The modes have Bose–Einstein statistics, and the structure is frozen at every temperature. Anharmonicity, the long free paths of sound waves, any electrons' heat and a film's interfaces are left out.", "known_error": "It failed its check, and can read far too low. For 17 films of silicon nitride, silicon and carbon at room temperature, it gave a median 0.7 of the measured value, and 0.4 to 1.0 for eight in ten. It told them apart no better than one constant does. Hydrogenated silicon came out at a third of the measured value, and a bulk diamond-like carbon at under a tenth. Three carbon films read 0.8 to 1.5 at room temperature, and 0.4 to 0.9 at 100 K.", "cautions": ["Some of these results are doubtful; see the notes after them."], "at_300_k_w_per_m_k": 0.787, "along_x_y_and_z_at_300_k_w_per_m_k": [0.782, 0.787, 0.793], "by_temperature_w_per_m_k": {"100 K": 0.461, "150 K": 0.614, "200 K": 0.702, "250 K": 0.755, "300 K": 0.787, "400 K": 0.824, "500 K": 0.842, "600 K": 0.852}, "notes_on_the_results": {"cautions": ["In this cell, halving or doubling the Gaussian changes the value at 300 K by 11%.", "In this cell, halving or doubling the Gaussian changes the value at 100 K by 16%."]}}, "run_times": ["r²SCAN+rVV10 relaxation, perturbation theory and Allen–Feldman sums in our DFT code (98 atoms): 1,309 s on 16 vCPUs (AMD EPYC)."]}